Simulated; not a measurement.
{"material": "amorphous Y₀.₈B₀.₂O₁.₅ on 4H-SiC", "family": "amorphous insulators on GaN and silicon carbide", "design": {"channel": "4H-SiC", "host": "Y", "guest": "B", "share": 0.2, "nitrogen": 0}, "what": "band alignment of amorphous Y₀.₈B₀.₂O₁.₅ on 4H-SiC(0001)", "method": "The line-up is the mean of 10 stacks in r²SCAN, and the insulator's edges are the median of 6 vibrating cells in dielectric-dependent PBE0. All were quenched with the learned potential PET-MAD. The channel's edges are HSE06's, with spin–orbit coupling. The code is our DFT code, but for the channel's lattice and spin–orbit shift and the permittivity, which are VASP's. The interfaces are abrupt, with no interlayer. A stack has a gap if r²SCAN gives it over 0.3 eV at its one k-point. The others are averaged in, and the barriers are unsound if they are the majority. The optical permittivity is from r²SCAN in VASP.", "check_against_measurements": {"summary": "Barriers for holes were compared with 18 photoemission values from three groups, mostly of simple oxides on GaN. A change of insulator within one group's values was 0.63 eV off, against 1.03 eV for predicting no change, but among the metal oxides alone it was hardly better than predicting no change. Barriers for electrons failed the same check (1.6 eV off, no better than no change), and oxynitrides, the interface's own dipole and the other properties are unchecked.", "properties": {"barrier for holes": {"bar": "missed, with an error in a change of 0.63 eV, where 0.5 was allowed and predicting no change gives 1.03", "least_change_taken_as_resolved": "0.65 eV"}}, "failed": {"barrier for electrons": "an error in a change of 1.63 eV, against a bar of 0.50 and 1.60 for predicting no change"}}, "known_limit": "Against 12 measured cases on GaN and SiC, ten of this method's conduction edges were within about 0.8 eV, as often high as low. MgO's was about 3 eV too low, and that of an oxide of Al and Ti 1.5 eV too high. So a change in the barrier for electrons between insulators was no better than predicting none.", "caveats": ["By our own rule, a cell is partly crystallised if its cations' strongest Bragg peak is over half a perfect crystal's. Glassy ones have 0.15 to 0.4 of it, and some lie between.", "The hybrid's gaps of these glasses can miss those of real films by about 2 eV either way. Silica's is 9.9 eV against a measured 8.9 (Afanas'ev and Stesmans, 2000), and MgO's barriers on GaN are 2.3 eV for holes and 0.1 for electrons, against a measured 1.2 and 2.8 (Supardan and colleagues, 2019)."], "percent_of_stacks_with_a_gap": 100.0, "channel_gap_ev": 3.137, "values": {"electron_barrier_ev": 0.459, "hole_barrier_ev": 2.502, "insulator_gap_ev": 6.098, "density_g_cm3": 4.644, "optical_permittivity": 3.52}, "standard_errors_of_sampling": {"electron_barrier_ev": 0.117, "hole_barrier_ev": 0.098, "insulator_gap_ev": 0.076, "density_g_cm3": 0.03, "optical_permittivity": 0.018}, "partly_crystallised_but_counted_with_the_rest": {"stacks": "0 of 10", "cells_of_the_glass": "0 of 6"}, "definitions": "The barrier for holes is the channel's valence edge less the insulator's, and that for electrons is the insulator's conduction edge less the channel's. By our own rule, the glass's valence edge passes over one filled level for every 20 anions, which in oxides usually puts it 0.2 to 0.7 eV under the highest, and with nitrogen can put it further. Its conduction edge passes over up to as many empty levels that are spread over fewer than ten atoms.", "run_times": ["r²SCAN and HSE06 on the channel's crystal in our DFT code (8 atoms): 8 s on 16 vCPUs (Intel Xeon).", "melt, quench and vibrations of the glass with PET-MAD, 6 runs (100 atoms): 907 to 968 s each on 4 vCPUs (Intel Xeon).", "r²SCAN relaxation of the glass in our DFT code, 6 runs (100 atoms): 92 to 464 s each on 16 vCPUs (AMD EPYC, Intel Xeon).", "levels of the glass in our DFT code, once with HSE06 and twice with dielectric-dependent PBE0, 6 runs (100 atoms): 196 to 310 s each on 16 vCPUs (AMD EPYC, Intel Xeon).", "melt and quench of the insulator on the channel with PET-MAD, 10 runs (280 atoms): 703 to 1,833 s each on 16 vCPUs (AMD EPYC).", "r²SCAN relaxation of the stack in our DFT code, 10 runs (376 atoms): 178 to 495 s each on 16 vCPUs (AMD EPYC, Intel Xeon)."]}